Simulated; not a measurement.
{"formula": "TiN", "space_group": "Fm-3m", "property": "relaxed structure and ground state", "method": {"name": "r²SCAN", "program": "VASP 6.6.1", "in_general": "The crystal is relaxed with density functional theory in VASP, a plane-wave PAW code, using r²SCAN, a meta-GGA functional, with spin. DFT starts from a learned potential's guess (PET-MAD or PET-OMat) where that lies near the starting structure, and from the starting structure too where the guess goes far. A few collinear magnetic orders are tried wherever a moment survives, and the relaxation keeps the starting symmetry unless such an order lowers it. All this is at 0 K, for perfectly ordered crystals, without zero-point energy, spin–orbit coupling, a Hubbard U or long-range dispersion forces. VASP gives the energies, forces and stresses, and our own optimiser moves the atoms and the cell, with the stress corrected for the finite cutoff."}, "values": {"volume_Å3_per_atom": 9.47, "density_g_per_cm3": 5.42, "formation_energy_eV_per_atom": -1.951, "cohesive_energy_eV_per_atom": 6.67, "band_gap_eV": 0.0, "magnetic_order": "none"}, "structure": {"cell": {"a": 4.232}, "sites": [["Ti", "4a", 0, 0, 0], ["N", "4b", 0.5, 0.5, 0.5]], "relaxed_in": "r²SCAN", "starting_structure": "a measured one from the Crystallography Open Database", "before_relaxation": {"space_group": "Fm-3m", "cell": {"a": 4.238}, "sites": [["Ti", "4a", 0, 0, 0], ["N", "4b", 0.5, 0.5, 0.5]]}}, "measured": ["Measured at an unlisted temperature: a = 4.238 Å (Acta Chemica Scandinavica, 1954; COD 1100036). The relaxed volume is 0.4% smaller."], "notes_on_the_results": {"notes": ["Relaxed TiN: space group Fm-3m, 2 atoms in the primitive cell, 9.47 Å³ per atom, 5.42 g/cm³", "Neighbours: Ti has 6 N at 2.12 Å and 12 Ti at 2.99 Å [TiN₆ octahedron]. N has 6 Ti at 2.12 Å.", "Formation energy: −1.951 eV per atom, from ω-Ti (space group P6/mmm, lower in r²SCAN than its usual form) and N₂ molecules.", "Cohesive energy: 6.67 eV per atom, from free atoms. The elements' own are Ti 4.67, N 4.78.", "Magnetism: no moments. No lower state came from starting with parallel spins.", "Band gap (r²SCAN): none, so it is a metal. The density of states at the Fermi level, averaged over about 0.1 eV, is 0.41 per eV per atom."]}, "run_times": {"this_calculation": ["VASP, r²SCAN single point, 3 runs (2 atoms, light settings): from 17 s (13×13×13 k-mesh) to 30 s (13×13×13 k-mesh, spin-polarised) on 4 vCPUs (Intel Xeon), summing to 70 s.", "The learned potential PET-OMat, finite-difference Hessian to precondition DFT's relaxation, 2 runs (2 atoms): 7 s each on 4 vCPUs (Intel Xeon).", "VASP, r²SCAN relaxation, 2 runs (2 atoms, 2 steps): 46 s (13×13×13 k-mesh) and 61 s (18×18×18 k-mesh) on 4 vCPUs (Intel Xeon).", "VASP, r²SCAN single point with band energies (2 atoms, 13×13×13 k-mesh, bands at 182 k-points): 39 s on 4 vCPUs (AMD EPYC).", "Together these used 15 vCPU-minutes."]}}